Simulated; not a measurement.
{"formula": "Y2Ru2O7", "space_group": "Fd-3m", "property": "phonon spectrum", "method": {"name": "harmonic phonons by finite displacements in r²SCAN", "program": "The DFT code for the forces and phonopy 4.13 for the interpolation, with our own scripts for the force constants and sums", "known_error": "In our tests of r²SCAN on magnetic insulators, mostly with a U, the highest optical frequency at Γ, without any longitudinal shift, was typically 1% from the measured one and at worst 35% (17 crystals), and the entropy, which lacks the spins' part, up to 22% too low (4)."}, "notes": ["The force constants are from frozen waves at 4 distinct wavevectors, on a superlattice that is at least 14 Å across.", "Its magnetic state has less symmetry than its space group, as has any distortion that comes with it, which can split modes, and where it makes two kinds of one named point, the softer is listed.", "The sums over the modes are given whether or not the crystal survives to each temperature, and leave out anharmonicity, thermal expansion and the spins' part.", "Its gap is so narrow that its electrons were smeared as a metal's are.", "An instability between the calculated wavevectors could be missed, as could a weak one to a uniform strain.", "The Debye temperature is that of a Debye spectrum with the same mean frequency, and can lie far from the usual one, which rests on the sound waves.", "The dispersion's lines are in the reciprocal axes of the conventional cell, and run from Γ up to the wave that doubles the primitive cell. A point with * is interpolated, which is least sure for the lowest branches, and can make a real mode imaginary. The moments make some equivalent directions unlike. Each line is only one of those, and its indices don't say which. Without the LO–TO splitting, its longitudinal modes may be too low at ζ = 0, and any interpolated point is less sure.", "The remaining notes are on the crystal's structure and ground state.", "r²SCAN can choose the wrong magnetic order, or give one to a crystal that really has none."], "caution": "Some of these results are doubtful; see the notes after them.", "values": {"has_imaginary_modes": false, "highest_frequency_cm-1": 714, "optical_frequencies_at_gamma_cm-1": [86, 86, 87, 116, 116, 129, 131, 131, 183, 183, 185, 185, 187, 187, 235, 239, 247, 247, 247, 250, 250, 256, 263, 315, 316, 317, 317, 326, 327, 327, 335, 335, 346, 358, 372, 406, 406, 408, 412, 422, 422, 447, 478, 480, 486, 486, 492, 513, 542, 554, 554, 560, 563, 563, 572, 572, 581, 620, 626, 626, 695, 695, 698], "frequencies_at_zone_boundary_cm-1": {"L": [87, 87, 88, 98, 99, 126, 128, 135, 136, 155, 172, 176, 177, 179, 188, 188, 202, 202, 221, 223, 227, 228, 249, 250, 268, 279, 280, 301, 307, 308, 318, 326, 330, 339, 347, 350, 371, 374, 415, 415, 418, 421, 427, 428, 445, 453, 463, 465, 467, 480, 515, 526, 557, 560, 571, 574, 575, 583, 589, 604, 606, 625, 629, 696, 702, 703], "X": [93, 95, 110, 110, 111, 111, 123, 124, 154, 154, 178, 181, 189, 191, 193, 200, 201, 201, 202, 202, 209, 217, 248, 248, 272, 272, 290, 290, 300, 300, 306, 319, 332, 337, 355, 368, 383, 398, 398, 398, 426, 430, 430, 437, 437, 438, 459, 459, 464, 475, 510, 538, 558, 567, 571, 571, 575, 585, 585, 596, 612, 628, 666, 666, 704, 714]}, "dispersion_cm-1": {"(ζ, 0, 0)": {"ζ = 0": [0, 0, 0, 86, 86, 87, 116, 116, 129, 131, 131, 183, 183, 185, 185, 187, 187, 235, 239, 247, 247, 247, 250, 250, 256, 263, 315, 316, 317, 317, 326, 327, 327, 335, 335, 346, 358, 372, 406, 406, 408, 412, 422, 422, 447, 478, 480, 486, 486, 492, 513, 542, 554, 554, 560, 563, 563, 572, 572, 581, 620, 626, 626, 695, 695, 698], "ζ = 1/2*": [57, 58, 93, 95, 96, 112, 115, 133, 140, 143, 153, 167, 167, 182, 184, 188, 207, 223, 224, 225, 233, 241, 243, 256, 260, 267, 302, 306, 308, 313, 319, 322, 329, 329, 344, 348, 377, 384, 396, 404, 416, 417, 427, 432, 447, 459, 468, 471, 477, 481, 519, 533, 541, 559, 560, 565, 577, 583, 590, 601, 607, 614, 621, 689, 701, 706], "ζ = 1": [94, 95, 108, 110, 110, 111, 121, 122, 154, 157, 178, 180, 188, 190, 195, 197, 201, 201, 205, 206, 210, 216, 251, 255, 270, 271, 291, 292, 295, 296, 302, 303, 331, 331, 357, 361, 385, 390, 399, 410, 417, 422, 431, 432, 438, 439, 462, 463, 464, 470, 501, 516, 557, 558, 565, 577, 581, 584, 591, 593, 612, 618, 659, 665, 707, 712]}, "(ζ, ζ, 0)": {"ζ = 0": [0, 0, 0, 86, 86, 87, 116, 116, 129, 131, 131, 183, 183, 185, 185, 187, 187, 235, 239, 247, 247, 247, 250, 250, 256, 263, 315, 316, 317, 317, 326, 327, 327, 335, 335, 346, 358, 372, 406, 406, 408, 412, 422, 422, 447, 478, 480, 486, 486, 492, 513, 542, 554, 554, 560, 563, 563, 572, 572, 581, 620, 626, 626, 695, 695, 698], "ζ = 1/2*": [76, 81, 90, 98, 108, 116, 129, 134, 144, 152, 155, 171, 172, 178, 182, 197, 202, 217, 220, 224, 225, 238, 244, 247, 261, 276, 289, 292, 304, 315, 315, 315, 333, 335, 346, 354, 372, 384, 402, 413, 416, 421, 424, 432, 446, 454, 455, 469, 471, 476, 515, 530, 552, 558, 569, 573, 576, 584, 588, 588, 609, 620, 632, 692, 699, 707], "ζ = 1": [93, 95, 110, 110, 111, 111, 123, 124, 154, 154, 178, 181, 189, 191, 193, 200, 201, 201, 202, 202, 209, 217, 248, 248, 272, 272, 290, 290, 300, 300, 306, 319, 332, 337, 355, 368, 383, 398, 398, 398, 426, 430, 430, 437, 437, 438, 459, 459, 464, 475, 510, 538, 558, 567, 571, 571, 575, 585, 585, 596, 612, 628, 666, 666, 704, 714]}, "(ζ, ζ, ζ)": {"ζ = 0": [0, 0, 0, 86, 86, 87, 116, 116, 129, 131, 131, 183, 183, 185, 185, 187, 187, 235, 239, 247, 247, 247, 250, 250, 256, 263, 315, 316, 317, 317, 326, 327, 327, 335, 335, 346, 358, 372, 406, 406, 408, 412, 422, 422, 447, 478, 480, 486, 486, 492, 513, 542, 554, 554, 560, 563, 563, 572, 572, 581, 620, 626, 626, 695, 695, 698], "ζ = 1/4*": [52, 53, 86, 95, 97, 100, 121, 123, 133, 135, 156, 178, 179, 181, 182, 183, 200, 225, 227, 231, 233, 246, 252, 253, 260, 265, 301, 306, 311, 317, 323, 328, 331, 336, 340, 344, 368, 374, 408, 411, 414, 417, 423, 429, 448, 463, 473, 475, 478, 484, 528, 531, 536, 562, 565, 568, 572, 580, 584, 598, 614, 615, 626, 696, 699, 702], "ζ = 1/2": [87, 87, 88, 98, 99, 126, 128, 135, 136, 155, 172, 176, 177, 179, 188, 188, 202, 202, 221, 223, 227, 228, 249, 250, 268, 279, 280, 301, 307, 308, 318, 326, 330, 339, 347, 350, 371, 374, 415, 415, 418, 421, 427, 428, 445, 453, 463, 465, 467, 480, 515, 526, 557, 560, 571, 574, 575, 583, 589, 604, 606, 625, 629, 696, 702, 703]}}, "density_of_states": {"bin_width_cm-1": 40, "percent_of_modes": [0, 1, 8, 6, 9, 9, 6, 8, 7, 4, 9, 8, 2, 4, 10, 4, 1, 4]}, "mean_frequency_cm-1": 354, "mean_frequency_by_element_cm-1": {"Y": 169, "Ru": 245, "O": 438}, "debye_temperature_of_the_mean_frequency_K": 680, "widest_gap_cm-1": 9, "branch_groups": [{"branches": 50, "range_cm-1": [0, 492], "kinetic_energy_percent": {"O": 54, "Y": 24, "Ru": 23}}, {"branches": 16, "range_cm-1": [501, 714], "kinetic_energy_percent": {"O": 95}}], "zero_point_energy_meV_per_atom": 65.9, "vibrational_free_energy_meV_per_atom": {"50 K": 66, "100 K": 65, "200 K": 56, "298 K": 41, "600 K": -43, "1000 K": -210}, "vibrational_entropy_J_per_K_mol_atoms": {"50 K": 0.9, "100 K": 4.1, "200 K": 11.8, "298 K": 18.6, "600 K": 33.7, "1000 K": 45.9}, "isochoric_heat_capacity_J_per_K_mol_atoms": {"50 K": 2.3, "100 K": 7.3, "200 K": 15.1, "298 K": 19.2, "600 K": 23.2, "1000 K": 24.3}, "isochoric_specific_heat_at_298_K_J_per_g_K": 0.429, "mean_on_site_force_constant_N_per_m": {"Y": 194, "Ru": 447, "O": 202}, "rms_displacement_along_one_axis_at_298_K_Å": {"Y": 0.073, "Ru": 0.052, "O": 0.072}, "rms_displacement_along_one_axis_at_0_K_Å": {"Y": 0.037, "Ru": 0.029, "O": 0.053}}, "structure": {"origin_choice": 2, "cell": {"a": 10.149}, "sites": [["Y", "16c", 0, 0, 0], ["Ru", "16d", 0.5, 0.5, 0.5], ["O", "8a", 0.125, 0.125, 0.125], ["O", "48f", 0.4138, 0.125, 0.125]], "relaxed_in": "r²SCAN", "starting_structure": "a calculated one from the Materials Project"}, "ground_state": {"method": "r²SCAN", "program": "dft", "energy_above_hull_meV_per_atom": 0, "magnetic_order": "antiferromagnetic", "kind_of_order_is_decided_in_this_method": false}, "notes_on_the_results": {"notes": ["The band gap in r²SCAN is too small for Born charges, so the LO–TO splitting is left out near Γ, and the top of each band of modes may be too low. So may the highest frequency, and any gap between the bands may be too wide or not be real.", "The zone's boundary is listed only where a wave doubles the cell. The softest mode there has 81% of its kinetic energy on Y and 11% on Ru, and moves the atoms mostly across the wavevector. Y moves furthest.", "The forces are those of its calculated antiferromagnetic order at 0 K.", "The remaining notes are on the crystal's structure and ground state.", "The magnetic order is undecided, since the states that were compared may fill their orbitals differently.", "In its magnetic order, a distortion shifts atoms by up to 0.02 Å, which is averaged out in the structure that is given.", "Without a U, the gap in r²SCAN of a compound with moments on an open d shell can be several times too narrow.", "The ground state leaves out spin–orbit coupling, which is strong on Ru, and can change or remove the moments, and with them the order and any gap."]}, "run_times": {"this_property": ["r²SCAN single point, 82 runs (spin-polarised): from 2.1 min (44 atoms, 108 k-points) to 45 min (88 atoms, 54 k-points) on 16 vCPUs, summing to 17 h.", "phonopy, phonon spectrum and thermal properties from given force constants (22 atoms): 2 s on 4 vCPUs (AMD EPYC).", "phonopy, phonon density of states from given force constants (22 atoms): 2 s on 4 vCPUs (AMD EPYC).", "phonopy, phonon dispersion from given force constants (22 atoms): 2 s on 4 vCPUs (AMD EPYC).", "Together these used 269 vCPU-hours."]}}